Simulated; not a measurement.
{"formula": "K2PtI6", "space_group": "P4/mnc", "property": "phonon spectrum", "method": {"name": "harmonic phonons by finite displacements in r²SCAN+rVV10", "program": "Our DFT code for the forces and phonopy 4.13 for the interpolation, with our own scripts for the force constants and sums", "known_error": "In our tests of r²SCAN, 11 of 136 crystals with a measured structure had an imaginary mode, and in 7 crystals whose lowest mode was at 20i to 73i cm⁻¹, VASP's lay within 9 cm⁻¹ of it."}, "notes": ["The LO–TO splitting is from Born charges and ε∞ found by perturbation theory in our DFT code with r²SCAN.", "The optical frequencies at Γ are without the shift of the longitudinal modes.", "The zone's boundary is listed only where a wave doubles the cell.", "A negative frequency is an imaginary one.", "Wavevectors q are in the reciprocal axes of the conventional cell.", "The values leave out spin–orbit coupling.", "The remaining notes are on the crystal's structure and ground state.", "With spin–orbit coupling a gap in r²SCAN+rVV10 is usually too narrow, so it needn't be nearer the real one than the gap without."], "caution": "Some of these results are doubtful; see the notes after them.", "structure": {"cell": {"a": 7.511, "c": 11.8}, "sites": [["K", "4d", 0, 0.5, 0.25], ["Pt", "2a", 0, 0, 0], ["I", "4e", 0, 0, 0.228], ["I", "8h", 0.196, 0.3007, 0]], "relaxed_in": "r²SCAN+rVV10", "starting_structure": "a measured one from the Crystallography Open Database"}, "values": {"has_imaginary_modes": null, "highest_frequency_cm-1": 181, "optical_frequencies_at_gamma_cm-1": [-6, -6, 21, 21, 35, 35, 44, 44, 46, 46, 50, 56, 59, 59, 63, 63, 66, 66, 69, 69, 72, 73, 78, 78, 82, 85, 87, 87, 93, 97, 97, 99, 100, 100, 102, 102, 103, 107, 111, 124, 124, 127, 133, 146, 150, 174, 174, 175, 177, 177, 180], "highest_longitudinal_frequency_at_gamma_cm-1": 181, "frequencies_at_zone_boundary_cm-1": {"Z": [10, 10, 10, 10, 25, 25, 25, 25, 32, 32, 51, 51, 51, 51, 51, 51, 58, 58, 66, 66, 66, 66, 72, 72, 72, 72, 82, 82, 93, 93, 93, 93, 93, 93, 101, 101, 101, 101, 101, 101, 110, 110, 124, 124, 130, 130, 148, 148, 176, 176, 176, 176, 179, 179], "R": [20, 20, 22, 22, 24, 24, 32, 32, 41, 41, 43, 43, 51, 51, 59, 59, 60, 60, 62, 62, 71, 71, 71, 71, 74, 74, 80, 80, 84, 84, 88, 88, 96, 96, 98, 98, 102, 102, 103, 103, 105, 105, 126, 126, 129, 129, 147, 147, 173, 173, 175, 175, 180, 180], "X": [20, 20, 22, 22, 28, 28, 33, 33, 34, 34, 43, 43, 54, 54, 57, 57, 61, 61, 63, 63, 71, 71, 71, 71, 76, 76, 78, 78, 88, 88, 91, 91, 95, 95, 99, 99, 99, 99, 105, 105, 105, 105, 126, 126, 129, 129, 147, 147, 173, 173, 177, 177, 178, 178], "A": [26, 26, 26, 26, 32, 32, 37, 37, 39, 39, 39, 39, 57, 57, 57, 57, 66, 66, 66, 66, 69, 69, 72, 72, 76, 76, 76, 76, 89, 89, 90, 90, 90, 90, 100, 100, 102, 102, 102, 102, 104, 104, 126, 126, 128, 128, 147, 147, 175, 175, 175, 175, 178, 178], "M": [29, 29, 30, 30, 32, 32, 33, 33, 37, 37, 39, 39, 55, 55, 60, 60, 64, 64, 65, 65, 66, 66, 71, 71, 73, 73, 82, 82, 87, 87, 91, 91, 92, 92, 101, 101, 102, 102, 102, 102, 104, 104, 125, 125, 129, 129, 147, 147, 173, 173, 176, 176, 177, 177]}, "dispersion_cm-1": {"(ζ, 0, 0)": {"ζ = 0": [-6, -6, 0, 0, 0, 21, 22, 35, 35, 44, 46, 46, 47, 50, 56, 59, 59, 63, 64, 66, 66, 69, 71, 73, 73, 78, 78, 81, 85, 87, 89, 93, 97, 97, 99, 100, 100, 102, 103, 104, 107, 111, 124, 124, 127, 133, 146, 150, 174, 174, 175, 177, 178, 180], "ζ = 1/24*": [-6, -5, 2, 4, 4, 22, 22, 35, 35, 44, 46, 46, 47, 50, 56, 59, 59, 63, 64, 66, 66, 69, 71, 73, 73, 78, 78, 82, 85, 87, 89, 93, 97, 97, 99, 100, 100, 102, 103, 104, 107, 111, 124, 124, 127, 133, 146, 150, 174, 174, 175, 177, 178, 180], "ζ = 1/4*": [10, 12, 15, 19, 22, 24, 28, 33, 33, 42, 44, 45, 50, 54, 55, 58, 58, 63, 64, 65, 68, 69, 71, 73, 73, 77, 78, 81, 86, 88, 90, 93, 94, 95, 99, 100, 101, 102, 103, 103, 106, 109, 125, 125, 128, 131, 146, 149, 173, 175, 176, 176, 178, 179], "ζ = 1/2": [20, 20, 22, 22, 28, 28, 33, 33, 34, 34, 43, 43, 54, 54, 57, 57, 61, 61, 63, 63, 71, 71, 71, 71, 76, 76, 78, 78, 88, 88, 91, 91, 95, 95, 99, 99, 99, 99, 105, 105, 105, 105, 126, 126, 129, 129, 147, 147, 173, 173, 177, 177, 178, 178]}, "(ζ, ζ, 0)": {"ζ = 0": [-6, -6, 0, 0, 0, 21, 22, 35, 35, 44, 46, 46, 47, 50, 56, 59, 59, 63, 64, 66, 66, 69, 71, 73, 73, 78, 78, 81, 85, 87, 89, 93, 97, 97, 99, 100, 100, 102, 103, 104, 107, 111, 124, 124, 127, 133, 146, 150, 174, 174, 175, 177, 178, 180], "ζ = 1/24*": [-6, -4, 4, 5, 6, 21, 22, 34, 34, 44, 46, 46, 47, 50, 56, 59, 59, 63, 65, 66, 66, 69, 72, 73, 73, 78, 79, 82, 85, 87, 90, 93, 96, 97, 99, 100, 100, 102, 103, 104, 107, 111, 124, 124, 127, 133, 146, 150, 174, 174, 175, 177, 178, 180], "ζ = 1/4*": [16, 21, 22, 25, 28, 29, 32, 32, 32, 39, 42, 43, 52, 56, 57, 57, 57, 64, 66, 66, 67, 67, 72, 72, 72, 75, 78, 81, 88, 88, 91, 91, 93, 95, 99, 100, 101, 102, 102, 104, 106, 106, 125, 126, 128, 130, 146, 148, 174, 175, 176, 176, 177, 178], "ζ = 1/2": [29, 29, 30, 30, 32, 32, 33, 33, 37, 37, 39, 39, 55, 55, 60, 60, 64, 64, 65, 65, 66, 66, 71, 71, 73, 73, 82, 82, 87, 87, 91, 91, 92, 92, 101, 101, 102, 102, 102, 102, 104, 104, 125, 125, 129, 129, 147, 147, 173, 173, 176, 176, 177, 177]}, "(0, 0, ζ)": {"ζ = 0": [-6, -6, 0, 0, 0, 21, 21, 35, 35, 44, 44, 46, 46, 50, 56, 59, 59, 63, 63, 66, 66, 69, 69, 71, 73, 78, 78, 85, 87, 87, 92, 93, 97, 97, 99, 100, 100, 102, 102, 103, 111, 112, 124, 124, 127, 133, 146, 150, 174, 174, 175, 177, 177, 181], "ζ = 1/8*": [-6, -6, 7, 7, 9, 21, 21, 34, 34, 44, 44, 45, 47, 51, 55, 58, 58, 63, 63, 66, 66, 69, 69, 69, 76, 78, 78, 85, 88, 88, 92, 93, 97, 97, 99, 100, 100, 102, 102, 103, 111, 112, 124, 124, 127, 133, 146, 149, 174, 174, 175, 177, 177, 181], "ζ = 1/4*": [-5, -5, 12, 12, 17, 20, 20, 31, 31, 42, 46, 46, 48, 52, 54, 56, 56, 65, 65, 65, 66, 66, 70, 70, 76, 76, 78, 85, 89, 89, 92, 93, 96, 96, 100, 101, 101, 102, 102, 102, 111, 111, 124, 124, 128, 132, 146, 149, 175, 175, 176, 177, 177, 181], "ζ = 1/2": [10, 10, 10, 10, 25, 25, 25, 25, 32, 32, 51, 51, 51, 51, 51, 51, 58, 58, 66, 66, 66, 66, 72, 72, 72, 72, 82, 82, 93, 93, 93, 93, 93, 93, 101, 101, 101, 101, 101, 101, 110, 110, 124, 124, 130, 130, 148, 148, 176, 176, 176, 176, 179, 179]}}, "density_of_states": {"bin_width_cm-1": 10, "percent_of_modes": [0, 3, 8, 7, 4, 8, 10, 10, 7, 9, 11, 0, 7, 1, 4, 0, 0, 11, 0], "percent_imaginary": 0.1}, "mean_frequency_cm-1": null, "zero_point_energy_meV_per_atom": null, "vibrational_entropy_J_per_K_mol_atoms": null, "isochoric_heat_capacity_J_per_K_mol_atoms": null}, "measured": ["Measured on K2PtI6 (P21/c): highest zone-centre phonon 184 cm⁻¹ (295 K, infrared absorption)."], "ground_state": {"method": "r²SCAN+rVV10", "program": "our DFT code", "energy_above_hull_meV_per_atom": 0, "magnetic_order": "none"}, "notes_on_the_results": {"notes": ["The force constants are from frozen waves at 6 distinct wavevectors, on a superlattice that is at least 15 Å across. One more wave was calculated, where the interpolation was imaginary.", "It isn't settled whether any mode is imaginary. The lowest calculated mode is 6i cm⁻¹ at q = (0, 0, 1/5). That mode's stiffness is within the calculation's noise of zero. It has 73% of its kinetic energy on I and 17% on K, and moves the atoms mostly perpendicular to c. K moves furthest.", "The sums over the modes don't count as values, since they need every mode to be real, which is in doubt. With every imaginary mode taken as a real one of the same size, the sums over the zone give a mean frequency of 86 cm⁻¹, a zero-point energy of 16.0 meV per atom, and at 298 K an entropy of 51.3 and a heat capacity of 24.5 J/(K·mol of atoms). The lowest gap in the spectrum runs from 112 to 124 cm⁻¹.", "The dispersion's lines are in the reciprocal axes of the conventional cell, and run from Γ up to the wave that doubles the primitive cell. A point with * is interpolated, which is least sure for the lowest branches, and can make a real mode imaginary. At ζ = 0 the longitudinal modes have their shift for that direction. A mode with * that lies below the lowest calculated one may be the interpolation's own error. Here the interpolation may well make the lowest modes too soft.", "The remaining notes are on the crystal's structure and ground state.", "Learned potentials relaxed some other structures of this formula and put them higher, and DFT didn't calculate them, so one may still be lower.", "The ground state's band edges weren't searched for again with spin–orbit coupling, so its gap with that may be too wide.", "In our tests on compounds of Rh, Ir, Pd, Pt or Au with oxygen or a halogen, so narrow a gap in r²SCAN+rVV10 was typically 45 to 65% narrower than HSE06's, which may itself be too wide."]}, "run_times": {"this_property": ["Our DFT code, r²SCAN+rVV10 single point (18 atoms, 32 k-points): 38 s on 4 vCPUs (AMD EPYC).", "Our DFT code, r²SCAN+rVV10 single point, 44 runs: from 13 s (18 atoms, 32 k-points) to 3.5 min (90 atoms, 16 k-points) on 16 vCPUs (AMD EPYC), summing to 33 min.", "Our DFT code, r²SCAN DFPT permittivity and Born charges with their ground state (18 atoms, 36 k-points, further k-points of its own for the field's response): 63 s on 16 vCPUs (AMD EPYC).", "phonopy, phonon spectrum and thermal properties from given force constants (18 atoms): 4 s on 4 vCPUs (Intel Xeon).", "phonopy, phonon density of states from given force constants (18 atoms): 2 s on 4 vCPUs (Intel Xeon).", "phonopy, phonon dispersion from given force constants (18 atoms): 2 s on 4 vCPUs (Intel Xeon).", "Together these used 9.0 vCPU-hours."]}}